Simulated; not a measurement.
{"formula": "Tl3ThF7", "space_group": "Cmcm", "property": "spin–orbit splittings at the band edges", "method": {"name": "r²SCAN with spin–orbit coupling", "program": "dft", "known_error": "In our tests on 11 semiconductors with no atom heavier than tellurium, r²SCAN's split-off energies were typically 5% under the measured ones (in Carrier and Wei, arXiv:cond-mat/0403409), while its gaps are usually too narrow, and its spin splittings have had only one test against measurement (Sakano et al., arXiv:1205.3005)."}, "notes": ["The bands, and so the gap, were made self-consistent with spin–orbit coupling, with no atom moved.", "The crystal has an inversion, which with time reversal keeps every level twofold, so no band's spins are split.", "Coordinates of k are in the reciprocal axes of the conventional cell.", "The remaining notes are on the crystal's structure and ground state.", "Without spin–orbit coupling, the gap in r²SCAN of a halide of Tl or Pb is typically about 10% too narrow.", "With spin–orbit coupling a gap in r²SCAN is usually too narrow, so it needn't be nearer the real one than the gap without."], "caution": "The crystal's structure or ground state is in some doubt; see the notes after the results.", "values": {"r²SCAN_gap_without_the_coupling_eV": 3.58, "r²SCAN_gap_with_the_coupling_eV": 3.38, "valence_top_at": "near k = (0.37, 0.04, 0)", "conduction_bottom_at": "Γ", "valence_spin_splitting_meV": 0, "valence_spin_splitting_coefficient_α_eV_Å": 0, "conduction_spin_splitting_meV": 0, "conduction_spin_splitting_coefficient_α_eV_Å": 0}, "structure": {"cell": {"a": 9.713, "b": 19.079, "c": 8.471}, "sites": [["Tl", "8f", 0, 0.1365, 0.0351], ["Tl", "8g", 0.1888, 0.9839, 0.25], ["Tl", "8g", 0.2309, 0.7577, 0.25], ["Th", "8f", 0, 0.3919, 0.5007], ["F", "4a", 0, 0, 0], ["F", "4c", 0, 0.323, 0.25], ["F", "4c", 0, 0.4514, 0.25], ["F", "4c", 0, 0.8608, 0.25], ["F", "8e", 0.3676, 0, 0], ["F", "8f", 0, 0.2766, 0.5664], ["F", "8g", 0.1281, 0.6054, 0.25], ["F", "16h", 0.2262, 0.3652, 0.0582]], "relaxed_in": "r²SCAN", "starting_structure": "a measured one from the Crystallography Open Database"}, "ground_state": {"method": "r²SCAN", "program": "dft", "energy_above_hull_meV_per_atom": 0, "magnetic_order": "none"}, "notes_on_the_results": {"notes": ["Without the coupling, neither edge is a threefold level that lies clear of the other bands, so no split-off energy is given.", "The remaining notes are on the crystal's structure and ground state.", "The crystal's relaxation began in space group P2_1/m with 44 atoms in the primitive cell, and ended within 0.03 Å of the higher symmetry of space group Cmcm.", "Learned potentials relaxed some other structures of this formula and put them higher, and DFT didn't calculate them, so one may still be lower.", "The ground state's band edges weren't searched for again with spin–orbit coupling, so its gap with that may be too wide."]}, "run_times": {"this_property": ["r²SCAN+SOC single point with band energies (44 atoms, 16 k-points, with a search for the band edges over many further k-points): 57 s on 16 vCPUs (AMD EPYC)."]}}